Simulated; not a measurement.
{"formula": "Rh2Si", "space_group": "Pnma", "property": "relaxed structure and ground state", "method": {"name": "r²SCAN+D3", "program": "dft", "in_general": "The crystal is relaxed with density functional theory in a plane-wave PAW code, using r²SCAN+D3, with spin. That is r²SCAN, a meta-GGA functional, with the D3(BJ) correction for dispersion forces. DFT starts from a learned potential's guess (PET-MAD or PET-OMat) where that lies near the starting structure, and from the starting structure too where the guess goes far. A few collinear magnetic orders are tried wherever a moment survives, and the relaxation keeps the starting symmetry unless such an order lowers it. All this is at 0 K, for perfectly ordered crystals, without zero-point energy, spin–orbit coupling or a Hubbard U. D3 adds an attraction between pairs of atoms, whose strength goes by their elements and their numbers of neighbours. It is used with Becke–Johnson damping and without its three-body term. D4 has one, but its pair terms differ too, since they depend on charges and have other fitted numbers. In the binding between layers, chains or molecules, that difference outweighed the triples in about half of 38 crystals that we compared. For some elements the pairs' strength can change abruptly with the number of neighbours, which put steps of up to 75 meV per atom in the energies of their measured crystals as we scaled the cells. Such steps turned up with Cr, Mn, Fe, Co, Ni, Ge, Mo, Tc, Ru, Pd, In, Sn, W, Re, Tl and Pb, though seldom with some of them."}, "structure": {"cell": {"a": 5.404, "b": 3.908, "c": 7.35}, "sites": [["Rh", "4c", 0.027, 0.25, 0.1976], ["Rh", "4c", 0.1599, 0.25, 0.5696], ["Si", "4c", 0.2211, 0.25, 0.8939]], "relaxed_in": "r²SCAN+D3", "starting_structure": "a calculated one from the Materials Project", "before_relaxation": {"space_group": "Pnma", "cell": {"a": 5.457, "b": 3.926, "c": 7.376}, "sites": [["Rh", "4c", 0.027, 0.25, 0.1964], ["Rh", "4c", 0.159, 0.25, 0.5699], ["Si", "4c", 0.2232, 0.25, 0.8937]]}}, "values": {"volume_Å3_per_atom": 12.94, "density_g_per_cm3": 10.01, "formation_energy_eV_per_atom": -0.782, "band_gap_eV": 0.0, "magnetic_order": "none"}, "notes_on_the_results": {"notes": ["Relaxed Rh₂Si: space group Pnma, 12 atoms in the primitive cell, 12.94 Å³ per atom, 10.01 g/cm³", "Neighbours: Rh1 has 5 Si (2 at 2.46, 1 at 2.47 and 2 at 2.78 Å) and 8 Rh at 2.75 to 2.83 Å. Rh2 has 5 Si (4 at 2.39 to 2.43 and 1 at 3.04 Å) and 8 Rh at 2.75 to 2.83 Å. Si has 10 Rh (7 at 2.39 to 2.47 and 3 at 2.78 to 3.04 Å). The shortest Si–Si distance is 3.43 Å.", "Formation energy: −0.782 eV per atom, from fcc Rh (space group Fm-3m) and Si (space group Fd-3m).", "Magnetism: no moments. No lower state came from starting with parallel or opposed spins.", "Band gap (r²SCAN+D3): none, so it is a metal. The density of states at the Fermi level, averaged over about 0.1 eV, is 0.73 per eV per atom."]}, "run_times": {"this_calculation": ["r²SCAN+D3 single point, 10 runs (12 atoms): from 8 s (60 k-points, spin-polarised) to 26 s (210 k-points, spin-polarised, light settings) on 4 vCPUs (AMD EPYC), summing to 2.5 min.", "r²SCAN+D3 single point (12 atoms, 210 k-points, spin-polarised, light settings): 5 s on 16 vCPUs (AMD EPYC).", "r²SCAN+D3 relaxation (12 atoms, 240 k-points, 7 steps): 7 s on 16 vCPUs (AMD EPYC).", "r²SCAN+D3 single point with band energies (12 atoms, 280 k-points, bands at 250 k-points): 10 s on 16 vCPUs (Intel Xeon).", "s-dftd3, D3 dispersion energies at several volumes (12 atoms): 1 s on 4 vCPUs (Intel Xeon).", "Together these used 16 vCPU-minutes."]}}